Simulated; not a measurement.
{"formula": "PuHfO3", "space_group": "Pnma", "property": "magnetic ground state among collinear orders", "method": {"name": "r²SCAN", "program": "dft", "known_error": "On compounds of Ce, Yb and the actinides in our tests, it told rightly whether a magnet has a net moment or is an antiferromagnet in 29 of 41, and gave moments to 30 of 43 that have no magnetic order."}, "notes": ["The moments are spins alone, and a site's is that within a sphere whose radius is about 0.4 of its atom's shortest bond.", "The values with spin–orbit coupling rest on a further run, with no atom moved and the spins started along c. All the others leave it out. A small change in an actinide's spin doesn't show that the coupling matters little.", "A partly filled 5f shell has several states in r²SCAN, and a calculation can end in one that is up to 0.1 eV per atom above the lowest, with another gap and another ranking of the magnetic orders.", "The moments on plutonium are the spins alone, without the orbital moment, which opposes the spin and is usually as large or larger. The real moments on plutonium, and their order, may be quite different, or they may vanish. With five 5f electrons plutonium's real moment is about 1 μB at most, and with six it is zero, so a larger spin here doesn't mean a larger real moment.", "The fillings of the 5f orbitals in these states weren't compared, so some of the difference between them may not be a coupling of the spins.", "r²SCAN puts the filled 5f levels of plutonium too high and the empty ones too low, so the real gap may be much wider than r²SCAN's, as it was by 1.5 to 2 eV in our tests of three dioxides.", "The ground state's two gaps alone don't show whether spin–orbit coupling has inverted the bands.", "With spin–orbit coupling a gap in r²SCAN is usually too narrow, unless the bands are inverted, so it needn't be nearer the real one than the gap without."], "caution": "Some of these results are doubtful; see the notes after them.", "structure": {"cell": {"a": 5.83, "b": 8.149, "c": 5.672}, "sites": [["Pu", "4c", 0.0542, 0.25, 0.4902], ["Hf", "4a", 0, 0, 0], ["O", "4c", 0.4831, 0.25, 0.5824], ["O", "8d", 0.2008, 0.5428, 0.6986]], "relaxed_in": "r²SCAN", "starting_structure": "a calculated one from the Open Quantum Materials Database"}, "values": {"magnetic_order": "antiferromagnetic", "kind_of_order_is_decided_in_this_method": true, "net_moment_μB_per_formula_unit": 0.0, "site_moments_μB": {"Pu": [4.93, -4.93]}, "with_spin_orbit": {"sizes_of_spin_moments_μB": {"Pu": 4.74}}, "without_it_on_the_same_k_points": {"sizes_of_spin_moments_μB": {"Pu": 4.93}}, "list_of_orders": [{"order": "the ground state's order (spins opposed in none of the Pu–Pu pairs at 4.00 Å, half at 4.13 Å, all at 5.50 Å and none at 5.69 Å)", "energy_meV_per_magnetic_atom": -21}, {"order": "spins opposed in all of the Pu–Pu pairs at 4.00 Å, all at 4.13 Å, none at 5.50 Å and none at 5.69 Å", "energy_meV_per_magnetic_atom": -14.8}, {"order": "spins opposed in half of the Pu–Pu pairs at 4.00 Å, 1/4 at 4.13 Å, half at 5.50 Å and all at 5.69 Å", "energy_meV_per_magnetic_atom": -12.6}, {"order": "spins opposed in none of the Pu–Pu pairs at 4.00 Å, 3/4 at 4.13 Å, half at 5.50 Å and all at 5.69 Å", "energy_meV_per_magnetic_atom": -8.3}, {"order": "parallel spins", "energy_meV_per_magnetic_atom": 0}]}, "ground_state": {"method": "r²SCAN", "program": "dft", "energy_above_hull_meV_per_atom": 99}, "notes_on_the_results": {"notes": ["By their coarse meshes of k-points, the list's energies can be several meV off.", "Spins are parallel out to 3.99 Å, and opposed in all of the Pu–Pu pairs at 4.12 Å and in none at 4.15 Å. The spins form alternating (010) layers, 4.1 Å apart. The pairs that O bridges at over 140° are Pu–O–Pu at 5.46 Å (159°), all opposed.", "This is the lowest state found from 11 collinear starts. The list's distances and energies, per Pu, are from rougher runs with fewer k-points, on the structure relaxed from parallel spins. With the two compared states relaxed and with the full k-points, this state lies 24 meV per Pu below parallel spins. The list leaves out further states, from −2.7 up. In the list, the state at 0 is a metal."]}}